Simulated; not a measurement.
{"formula": "CaHf(AsO4)2", "space_group": "I-4m2", "property": "phonon spectrum", "method": {"name": "harmonic phonons by finite displacements in r²SCAN", "program": "The DFT code for the forces and phonopy 4.13 for the interpolation, with our own scripts for the force constants and sums", "known_error": "In our tests of r²SCAN on insulators without moments, the highest optical frequency at Γ, without any longitudinal shift, was typically 1.3% from the measured one (91 crystals) and the entropy at 298 K 1.2% (62), with nine in ten within about 6 and 4%, but one soft polar mode was 30% too low."}, "notes": ["The force constants are from frozen waves at 4 distinct wavevectors, on a superlattice that is at least 11 Å across.", "The LO–TO splitting is from Born charges and ε∞ found by perturbation theory with r²SCAN.", "The optical frequencies at Γ are without the shift of the longitudinal modes.", "The sums over the modes are given whether or not the crystal survives to each temperature, and leave out anharmonicity and thermal expansion.", "An instability between the calculated wavevectors could be missed, as could a weak one to a uniform strain.", "The Debye temperature is that of a Debye spectrum with the same mean frequency, and can lie far from the usual one, which rests on the sound waves.", "The dispersion's lines are in the reciprocal axes of the conventional cell, and run from Γ up to the wave that doubles the primitive cell. A point with * is interpolated, which is least sure for the lowest branches, and can make a real mode imaginary. At ζ = 0 the longitudinal modes have their shift for that direction.", "Wavevectors q are in the reciprocal axes of the conventional cell.", "The values leave out spin–orbit coupling.", "The remaining notes are on the crystal's structure and ground state.", "The gap in r²SCAN is typically 20 to 30% too narrow, by our tests."], "structure": {"cell": {"a": 6.919, "c": 6.136}, "sites": [["Ca", "2a", 0, 0, 0], ["Hf", "2c", 0, 0.5, 0.25], ["As", "2b", 0, 0, 0.5], ["As", "2d", 0, 0.5, 0.75], ["O", "8i", 0.1926, 0, 0.6694], ["O", "8i", 0.3236, 0, 0.0608]], "relaxed_in": "r²SCAN", "starting_structure": "a calculated one from the Alexandria database"}, "values": {"has_imaginary_modes": false, "highest_frequency_cm-1": 965, "optical_frequencies_at_gamma_cm-1": [81, 135, 135, 165, 165, 167, 205, 205, 216, 220, 240, 297, 297, 317, 317, 321, 349, 349, 354, 392, 439, 440, 440, 514, 519, 772, 772, 811, 839, 839, 878, 901, 920], "highest_longitudinal_frequency_at_gamma_cm-1": 960, "frequencies_at_zone_boundary_cm-1": {"q = (0, 0, 1)": [64, 64, 109, 144, 144, 156, 171, 171, 175, 211, 222, 222, 236, 259, 297, 297, 301, 302, 302, 324, 360, 360, 414, 446, 446, 464, 499, 513, 772, 772, 844, 844, 871, 883, 902, 939], "q = (1/2, 0, 1/2)": [80, 111, 114, 120, 135, 151, 161, 168, 211, 221, 223, 230, 245, 268, 277, 288, 300, 309, 317, 339, 363, 372, 392, 419, 424, 478, 498, 557, 775, 796, 829, 839, 861, 876, 896, 958], "q = (1/2, 1/2, 0)": [89, 104, 130, 136, 136, 167, 178, 184, 187, 192, 218, 237, 241, 251, 260, 270, 287, 302, 321, 326, 376, 377, 418, 421, 433, 479, 503, 521, 782, 800, 841, 866, 879, 894, 897, 922]}, "dispersion_cm-1": {"(ζ, 0, 0)": {"ζ = 0": [0, 0, 0, 81, 135, 136, 165, 167, 173, 205, 216, 220, 240, 243, 297, 297, 317, 321, 329, 349, 354, 392, 403, 439, 440, 440, 514, 519, 772, 811, 834, 839, 878, 901, 904, 920], "ζ = 1/2*": [45, 79, 120, 123, 147, 151, 161, 180, 193, 196, 219, 231, 235, 250, 259, 290, 295, 316, 323, 325, 360, 384, 416, 425, 445, 469, 504, 520, 774, 796, 842, 853, 875, 892, 899, 930], "ζ = 1": [64, 64, 109, 144, 144, 156, 171, 171, 175, 211, 222, 222, 236, 259, 297, 297, 301, 302, 302, 324, 360, 360, 414, 446, 446, 464, 499, 513, 772, 772, 844, 844, 871, 883, 902, 939]}, "(ζ, ζ, 0)": {"ζ = 0": [0, 0, 0, 81, 135, 136, 165, 167, 173, 205, 216, 220, 240, 243, 297, 297, 317, 321, 329, 349, 354, 392, 403, 439, 440, 440, 514, 519, 772, 811, 834, 839, 878, 901, 904, 920], "ζ = 1/4*": [59, 70, 91, 105, 145, 152, 157, 177, 181, 207, 218, 224, 238, 243, 278, 282, 313, 313, 323, 340, 355, 405, 406, 413, 438, 468, 508, 520, 777, 805, 841, 848, 877, 897, 904, 920], "ζ = 1/2": [89, 104, 130, 136, 136, 167, 178, 184, 187, 192, 218, 237, 241, 251, 260, 270, 287, 302, 321, 326, 376, 377, 418, 421, 433, 479, 503, 521, 782, 800, 841, 866, 879, 894, 897, 922]}, "(0, 0, ζ)": {"ζ = 0": [0, 0, 0, 81, 135, 135, 165, 165, 178, 205, 205, 216, 220, 276, 297, 297, 317, 317, 349, 349, 354, 364, 392, 440, 440, 479, 514, 555, 772, 772, 839, 839, 859, 878, 901, 960], "ζ = 1/2*": [72, 72, 115, 115, 120, 149, 149, 164, 211, 216, 218, 218, 244, 247, 292, 302, 302, 333, 333, 334, 361, 361, 398, 422, 422, 473, 503, 559, 773, 773, 838, 838, 847, 878, 896, 965], "ζ = 1": [64, 64, 109, 144, 144, 156, 171, 171, 175, 211, 222, 222, 236, 259, 297, 297, 301, 302, 302, 324, 360, 360, 414, 446, 446, 464, 499, 513, 772, 772, 844, 844, 871, 883, 902, 939]}}, "density_of_states": {"bin_width_cm-1": 50, "percent_of_modes": [0, 4, 11, 9, 12, 9, 10, 6, 8, 5, 2, 1, 0, 0, 0, 5, 5, 9, 2, 1]}, "mean_frequency_cm-1": 405, "mean_frequency_by_element_cm-1": {"Ca": 273, "Hf": 146, "As": 341, "O": 469}, "debye_temperature_of_the_mean_frequency_K": 776, "widest_gap_cm-1": 209, "branch_groups": [{"branches": 28, "range_cm-1": [0, 563], "kinetic_energy_percent": {"O": 61, "As": 18, "Ca": 11, "Hf": 11}}, {"branches": 2, "range_cm-1": [772, 811], "kinetic_energy_percent": {"O": 82, "As": 18}}, {"branches": 5, "range_cm-1": [824, 905], "kinetic_energy_percent": {"O": 90}}, {"branches": 1, "range_cm-1": [920, 965], "kinetic_energy_percent": {"O": 82, "As": 18}}], "zero_point_energy_meV_per_atom": 75.3, "vibrational_free_energy_meV_per_atom": {"50 K": 75, "100 K": 74, "200 K": 65, "298 K": 50, "600 K": -31, "1000 K": -193}, "vibrational_entropy_J_per_K_mol_atoms": {"50 K": 1.0, "100 K": 4.2, "200 K": 11.8, "298 K": 18.3, "600 K": 32.7, "1000 K": 44.6}, "isochoric_heat_capacity_J_per_K_mol_atoms": {"50 K": 2.4, "100 K": 7.5, "200 K": 14.4, "298 K": 18.0, "600 K": 22.5, "1000 K": 24.0}, "isochoric_specific_heat_at_298_K_J_per_g_K": 0.436, "mean_on_site_force_constant_N_per_m": {"Ca": 195, "Hf": 291, "As": 797, "O": 277}, "rms_displacement_along_one_axis_at_298_K_Å": {"Ca": 0.069, "Hf": 0.062, "As": 0.061, "O": 0.089}, "rms_displacement_along_one_axis_at_0_K_Å": {"Ca": 0.042, "Hf": 0.028, "As": 0.033, "O": 0.058}, "rms_displacement_by_axis_at_298_K_Å": {"Ca": {"c": 0.064, "perpendicular to c": 0.071}, "Hf": {"c": 0.053, "perpendicular to c": 0.066}, "As": {"c": 0.051, "perpendicular to c": 0.065}, "O": {"c": 0.075, "perpendicular to c": 0.096}}}, "ground_state": {"method": "r²SCAN", "program": "dft", "energy_above_hull_meV_per_atom": 19, "magnetic_order": "none"}, "notes_on_the_results": {"notes": ["The zone's boundary is listed only where a wave doubles the cell. The softest mode there has 45% of its kinetic energy on Hf, 27% on As and 19% on O, and moves the atoms mostly perpendicular to c."]}, "run_times": {"this_property": ["r²SCAN single point, 55 runs: from 10 s (12 atoms, 4×4×4 k-mesh) to 36 s (24 atoms, 32 k-points) on 4 vCPUs, summing to 21 min.", "r²SCAN DFPT permittivity and Born charges with their ground state (12 atoms, 4×4×4 k-mesh, further k-points of its own for the field's response): 19 s on 4 vCPUs (AMD EPYC).", "phonopy, phonon spectrum and thermal properties from given force constants (12 atoms): 3 s on 4 vCPUs (AMD EPYC).", "phonopy, phonon density of states from given force constants (12 atoms): 2 s on 4 vCPUs (AMD EPYC).", "phonopy, phonon dispersion from given force constants (12 atoms): 1 s on 4 vCPUs (AMD EPYC).", "Together these used 87 vCPU-minutes."]}}